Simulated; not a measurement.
{"formula": "Ca2Ag9Zn3", "space_group": "C222", "property": "electric field gradients and quadrupole couplings", "method": {"name": "r²SCAN", "program": "dft", "known_error": "In our tests on 74 crystals, 83 quadrupole couplings of various elements lay typically 10% from the measured ones, and within 25% four times in five, though small ones can be far off."}, "caution": "Some of these results are doubtful; see the notes after them.", "structure": {"cell": {"a": 5.293, "b": 9.948, "c": 9.92}, "sites": [["Ca", "4k", 0.25, 0.25, 0.2466], ["Ag", "2a", 0, 0, 0], ["Ag", "4k", 0.25, 0.25, 0.5492], ["Ag", "4k", 0.25, 0.25, 0.9426], ["Ag", "8l", 0.2479, 0.4471, 0.7446], ["Zn", "2b", 0, 0.5, 0], ["Zn", "2c", 0.5, 0, 0.5], ["Zn", "2d", 0, 0, 0.5]], "relaxed_in": "r²SCAN", "starting_structure": "a guess, made by putting other elements into another crystal's structure, and relaxing or resizing it with learned potentials"}, "values": {"sites": null}, "ground_state": {"method": "r²SCAN", "program": "dft", "energy_above_hull_meV_per_atom": 19, "magnetic_order": "none"}, "notes_on_the_results": {"notes": ["The gradients are for atoms at rest. Vzz is the tensor's principal value of largest size, in 10²¹ V/m², and η its asymmetry. C_Q is the size of eQVzz/h, for ⁶⁷Zn, which has spin 5/2 and Q = +122 mb (Stone, IAEA, INDC(NDS)-0833, 2021). A site's number counts its element's sites in the structure's order. None is given as a value, since a gradient at Zn didn't settle.", "At Zn1, Vzz = −1.74 along a (towards a neighbouring Ag) and η = 0.01, so ⁶⁷Zn has C_Q = 5.12 MHz and its highest NQR line at 1.54 MHz. A coarser mesh of k-points changes it by 6%.", "The gradient at Zn2 didn't settle, since its Vzz of about +0.44 changes by 0.13 on a coarser mesh of k-points.", "The gradient at Zn3 didn't settle, since its Vzz of about +0.34 changes by 0.16 on a coarser mesh of k-points.", "Vzz at other sites: Ca −0.27, Ag1 −0.28, Ag2 +6.89, Ag3 −6.93 (with η = 0.94, so of unsure sign), Ag4 +6.81. Vzz at Ag1 is unsure, since it changes much with the k-points.", "At another element's site that isn't called unsure, a coarser mesh of k-points may change the gradient by up to a quarter, or by 0.04 × 10²¹ V/m² where it is small."]}, "run_times": {"this_property": ["r²SCAN single point with electric field gradients, 2 runs (14 atoms): 19 s (384 k-points) and 37 s (800 k-points) on 16 vCPUs (AMD EPYC)."]}}